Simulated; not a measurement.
{"material": "amorphous SiO₂/largely crystalline HfO₂ with an oxide layer of 75% Be and 25% Sc", "family": "dipole layers between amorphous silica and largely crystalline hafnia", "design": {"dopant": "Sc", "codopant": "Be", "share": 75}, "added_cations_1e14_per_cm2": {"Be": 5.44, "Sc": 1.81}, "method": "Learned potentials made this structure. NEP89 quenched the two films, and PET-MAD relaxed them, and then, with every mass set to 25 u, melted the middle of the stack at 5000 K, held it at 3200 K for 4.5 ps, cooled it to 1400 K in 9 ps and then to 100 K, and relaxed it. r²SCAN at 500 eV (PAW, Γ point, dipole correction) then relaxed it for up to 12 steps, towards 0.12 eV/Å. Atoms tagged 0 stayed where the potentials put them, and those tagged 2 moved as one body. The undoped stacks' and crystalline oxides' values were calculated beforehand in the DFT code, with the same PAW files. A threshold shift is the vacuum step of a blank, which is the same stack with a layer of HfO₂, less this stack's.", "check_against_measurements": "This method missed its check: for six elements, differences between mean shifts were 0.32 V off, where 0.25 was allowed and predicting no change gives 0.44. That supports a large change's direction, and not its size. The other quantities are unchecked. No measured shift was compared for Be. Measured with Sc alone, in other stacks: −0.05 V for a whole film of its oxide, with fixed charge taken out (Adachi et al., ECS Transactions 11(4), 157, 2007).", "limits": "There is no silicon channel, gate metal or fixed charge, and the layer was put at the interface by hand. The potentials have no explicit long-range electrostatics. PET-MAD's energies favour large dipoles more than r²SCAN's do, so it probably exaggerates differences between layers. The slab's free faces can set its gap. The melt's height is fixed by an assumed volume for each oxide, which the added thickness mostly repeats.", "note": "This is one small glass. Its step scatters from glass to glass by 0.6 to 1.2 V, depending on the layer, so only the mean of many is a prediction. A state's shares are as the DFT code divides it among the atoms, and another division would give other shares.", "zero_of_the_shifts": "The blank only adds HfO₂ to HfO₂, which should shift nothing, yet its vacuum step lies 0.26 ± 0.05 V from that of the stack with no layer, for an unknown cause. So the zero of these shifts is unsure by about that much, and those from the blank were mostly more negative than the measured ones.", "threshold_shift_of_all_cells_V": {"mean": 0.051, "standard_error": 0.065, "cells": 128, "mean_from_the_stack_with_no_layer": 0.316}, "r2SCAN": {"vacuum_step_hafnia_less_silica_eV": -1.764, "slab_gap_eV": 4.293, "highest_filled_state_shares": {"O": 0.95, "Si": 0.02, "Hf": 0.01, "Sc": 0.01, "Be": 0.01}, "lowest_empty_state_shares": {"O": 0.39, "Si": 0.0, "Hf": 0.6, "Sc": 0.0, "Be": 0.01}, "threshold_shift_V": 0.498, "largest_force_left_eV_per_angstrom": 0.116, "dopants": {"Be": {"effective_coordination_number": 3.09, "oxygen_bond_angstrom": 1.581, "share_of_its_oxygens_on_Si": 0.37, "share_of_its_oxygens_on_Hf": 0.84}, "Sc": {"effective_coordination_number": 4.28, "oxygen_bond_angstrom": 2.05, "share_of_its_oxygens_on_Si": 0.5, "share_of_its_oxygens_on_Hf": 0.6}}, "Si_O_Si_bridges": 39, "oxygens_on_one_Si": 18, "O_O_bonds": 0}, "structure_from_the_learned_potentials": {"cell_angstrom": [10.5, 10.5, 28.0], "elements": "O O Si O O O O O O Si Si O Si Si Si O O O Si O O O Si O O O Si Si O O Si O O O Si O Si O O Si O O O O O Si O Si O Si Si O O Si Si Si O O O O O Si O O O O Si Si O O O O Hf O O Hf Hf O O Hf O O O Hf O O O O O O O O O Hf O O O Hf Hf O O Hf O Hf O O Hf O Hf O Hf O O O Hf O Hf Hf O O O O O Hf Hf O Hf Hf Hf Hf O O O O O O Hf O O O O Hf O O Sc O O O O Be Be O Be Be Be O O Be O Sc O", "tags": "01111011100000101111101111100001011011100010001001100011011011101101010121122121111122211211222211222111122221212111122222112112111111221122222211111111111111111", "positions_angstrom": [[4.499, 5.243, 8.124], [1.969, 2.766, 9.865], [9.732, 8.574, 18.156], [8.326, 9.505, 15.135], [2.374, 8.257, 11.668], [5.368, 9.921, 7.954], [8.308, 6.943, 14.371], [8.903, 0.771, 10.536], [8.382, 5.673, 11.362], [0.792, 3.009, 8.775], [7.914, 2.068, 6.5], [8.447, 5.785, 8.634], [2.76, 0.124, 5.76], [0.438, 2.083, 5.99], [7.699, 5.136, 10.036], [2.792, 8.955, 5.346], [2.226, 3.423, 12.538], [7.663, 9.202, 11.47], [2.18, 7.499, 14.633], [10.432, 3.978, 17.085], [10.274, 8.822, 11.284], [0.823, 3.657, 5.605], [3.655, 8.16, 10.704], [6.033, 1.108, 9.981], [9.565, 0.026, 12.968], [7.645, 3.463, 10.123], [2.052, 2.507, 13.932], [3.788, 9.513, 8.147], [1.086, 4.467, 8.056], [6.609, 2.054, 5.495], [2.963, 7.455, 6.177], [3.63, 6.736, 9.987], [4.731, 3.863, 5.87], [5.358, 4.212, 14.924], [4.585, 5.474, 9.708], [4.02, 1.155, 5.341], [2.98, 3.109, 11.069], [3.721, 5.224, 16.796], [5.124, 8.148, 11.385], [8.201, 5.135, 7.176], [9.337, 1.757, 5.747], [6.716, 5.608, 6.608], [3.244, 1.458, 14.027], [8.079, 3.522, 7.204], [2.84, 0.066, 7.379], [6.01, 0.874, 8.37], [6.146, 5.642, 10.034], [5.057, 2.26, 6.028], [9.622, 5.495, 6.406], [8.848, 2.451, 10.646], [5.44, 1.414, 11.487], [3.342, 8.028, 7.654], [1.396, 0.926, 5.3], [5.08, 5.308, 6.595], [0.857, 7.949, 12.145], [7.427, 8.182, 14.791], [7.493, 1.018, 7.691], [1.818, 3.36, 15.311], [0.576, 7.698, 18.524], [1.676, 6.366, 6.194], [3.936, 4.32, 10.636], [6.193, 9.082, 12.128], [9.97, 2.977, 9.626], [4.261, 6.503, 5.797], [3.526, 9.456, 9.737], [6.338, 8.497, 13.612], [0.707, 5.04, 6.544], [9.106, 9.962, 11.512], [0.707, 1.94, 7.572], [6.233, 2.415, 12.484], [5.08, 1.998, 7.64], [5.41, 10.491, 12.289], [9.066, 4.757, 21.161], [5.815, 7.533, 19.027], [8.59, 1.595, 14.68], [3.814, 2.17, 22.267], [7.314, 2.171, 22.269], [8.226, 4.087, 14.55], [5.563, 6.12, 22.642], [2.115, 8.83, 17.194], [1.995, 10.223, 18.863], [5.673, 4.864, 19.078], [9.306, 9.923, 19.046], [10.434, 10.39, 15.04], [0.31, 8.894, 20.885], [9.067, 3.315, 22.691], [3.814, 8.893, 20.882], [10.445, 1.387, 16.432], [7.003, 2.708, 16.868], [3.818, 6.171, 20.683], [3.895, 1.814, 11.287], [3.674, 7.867, 18.077], [7.308, 8.892, 20.884], [9.059, 10.006, 21.168], [7.312, 6.173, 20.683], [9.06, 0.871, 22.641], [4.01, 10.246, 16.987], [5.397, 3.79, 17.377], [5.562, 10.01, 21.172], [7.319, 3.643, 20.875], [2.063, 3.313, 22.685], [0.231, 0.969, 18.398], [5.433, 2.289, 18.861], [6.706, 2.724, 14.412], [10.456, 9.448, 16.968], [0.315, 6.174, 20.682], [5.567, 4.759, 21.16], [5.563, 0.874, 22.648], [0.311, 7.416, 22.272], [7.081, 10.424, 17.142], [3.813, 7.417, 22.271], [3.68, 8.146, 14.947], [9.058, 8.561, 22.696], [5.497, 10.33, 19.113], [7.272, 6.139, 18.56], [1.806, 5.153, 18.946], [5.555, 8.977, 17.634], [0.313, 2.17, 22.265], [2.062, 6.118, 22.638], [3.817, 3.642, 20.873], [2.062, 0.871, 22.638], [0.31, 0.922, 20.682], [8.453, 7.664, 17.948], [7.167, 1.363, 18.509], [7.309, 7.417, 22.272], [1.893, 10.082, 15.536], [9.973, 3.233, 15.244], [2.062, 10.005, 21.166], [4.873, 6.073, 15.496], [2.07, 3.94, 17.289], [5.997, 0.82, 14.961], [9.096, 2.202, 18.678], [1.798, 2.271, 18.537], [2.554, 6.087, 13.935], [3.82, 0.922, 20.684], [2.062, 8.56, 22.694], [3.702, 1.173, 18.536], [6.371, 5.603, 16.801], [7.31, 0.923, 20.685], [0.315, 3.643, 20.871], [5.56, 8.564, 22.7], [2.066, 4.757, 21.16], [9.063, 6.12, 22.64], [5.565, 3.317, 22.686], [4.064, 10.44, 14.864], [3.72, 2.657, 17.115], [1.016, 8.41, 13.762], [0.536, 1.764, 13.924], [8.851, 4.896, 19.008], [4.307, 7.078, 19.28], [9.435, 1.577, 13.191], [9.149, 2.703, 12.202], [9.442, 3.7, 18.262], [7.369, 0.258, 15.569], [1.301, 5.402, 13.243], [0.16, 4.637, 13.974], [1.525, 7.275, 16.088], [0.827, 6.322, 19.185], [0.503, 6.379, 12.248], [9.008, 5.508, 13.184], [6.24, 7.946, 15.963]]}, "structure_after_r2SCAN": {"cell_angstrom": [10.5, 10.5, 28.0], "elements": "O O Si O O O O O O Si Si O Si Si Si O O O Si O O O Si O O O Si Si O O Si O O O Si O Si O O Si O O O O O Si O Si O Si Si O O Si Si Si O O O O O Si O O O O Si Si O O O O Hf O O Hf Hf O O Hf O O O Hf O O O O O O O O O Hf O O O Hf Hf O O Hf O Hf O O Hf O Hf O Hf O O O Hf O Hf Hf O O O O O Hf Hf O Hf Hf Hf Hf O O O O O O Hf O O O O Hf O O Sc O O O O Be Be O Be Be Be O O Be O Sc O", "tags": "01111011100000101111101111100001011011100010001001100011011011101101010121122121111122211211222211222111122221212111122222112112111111221122222211111111111111111", "positions_angstrom": [[4.499, 5.243, 8.124], [1.976, 2.726, 9.837], [9.745, 9.066, 18.032], [8.324, 9.836, 14.999], [2.398, 8.4, 11.661], [5.368, 9.921, 7.954], [8.498, 7.234, 14.517], [8.846, 0.96, 10.479], [8.314, 5.845, 11.354], [0.792, 3.009, 8.775], [7.914, 2.068, 6.5], [8.447, 5.785, 8.634], [2.76, 0.124, 5.76], [0.438, 2.083, 5.99], [7.667, 5.252, 10.031], [2.792, 8.955, 5.346], [2.234, 3.566, 12.421], [7.687, 9.374, 11.472], [2.23, 7.858, 14.537], [10.467, 4.411, 16.948], [10.324, 9.131, 11.186], [0.823, 3.657, 5.605], [3.671, 8.218, 10.701], [6.023, 1.106, 9.989], [9.568, 0.285, 12.901], [7.603, 3.592, 10.099], [2.068, 2.795, 13.87], [3.788, 9.513, 8.147], [1.086, 4.467, 8.056], [6.609, 2.054, 5.495], [2.963, 7.455, 6.177], [3.617, 6.765, 10.043], [4.731, 3.863, 5.87], [5.426, 4.627, 14.757], [4.579, 5.516, 9.693], [4.02, 1.155, 5.341], [2.991, 3.127, 11.015], [3.8, 5.695, 16.61], [5.153, 8.254, 11.352], [8.201, 5.135, 7.176], [9.337, 1.757, 5.747], [6.716, 5.608, 6.608], [3.316, 1.823, 14.036], [8.079, 3.522, 7.204], [2.84, 0.066, 7.379], [6.01, 0.874, 8.37], [6.124, 5.768, 10.019], [5.057, 2.26, 6.028], [9.622, 5.495, 6.406], [8.823, 2.624, 10.614], [5.439, 1.477, 11.484], [3.342, 8.028, 7.654], [1.396, 0.926, 5.3], [5.08, 5.308, 6.595], [0.852, 8.257, 12.095], [7.524, 8.451, 14.775], [7.493, 1.018, 7.691], [1.825, 3.704, 15.209], [0.583, 8.189, 18.426], [1.676, 6.366, 6.194], [3.983, 4.3, 10.561], [6.222, 9.163, 12.12], [9.966, 3.116, 9.609], [4.261, 6.503, 5.797], [3.522, 9.496, 9.726], [6.439, 8.412, 13.528], [0.707, 5.04, 6.544], [9.102, 10.19, 11.463], [0.707, 1.94, 7.572], [6.211, 2.551, 12.415], [5.08, 1.998, 7.64], [5.445, 10.577, 12.375], [9.102, 5.292, 21.029], [5.839, 8.013, 18.912], [8.591, 1.878, 14.625], [3.85, 2.705, 22.134], [7.35, 2.706, 22.136], [8.243, 4.379, 14.44], [5.599, 6.654, 22.509], [2.118, 9.266, 17.117], [2.011, 10.743, 18.733], [5.699, 5.367, 18.937], [9.382, 10.442, 18.899], [10.501, 10.695, 14.922], [0.346, 9.428, 20.753], [9.103, 3.849, 22.558], [3.85, 9.427, 20.75], [10.5, 1.75, 16.342], [6.996, 3.119, 16.693], [3.854, 6.706, 20.55], [3.879, 1.818, 11.291], [3.693, 8.348, 17.986], [7.344, 9.426, 20.751], [9.094, 10.54, 21.036], [7.348, 6.707, 20.55], [9.095, 1.406, 22.508], [4.047, 10.698, 16.865], [5.437, 4.266, 17.24], [5.598, 10.544, 21.039], [7.354, 4.177, 20.742], [2.099, 3.847, 22.552], [0.281, 1.539, 18.311], [5.476, 2.782, 18.724], [6.699, 3.051, 14.315], [10.455, 9.785, 16.765], [0.35, 6.708, 20.549], [5.602, 5.294, 21.027], [5.599, 1.409, 22.515], [0.347, 7.951, 22.139], [7.168, 10.855, 17.046], [3.848, 7.952, 22.139], [3.768, 8.462, 14.733], [9.094, 9.095, 22.563], [5.53, 10.842, 18.984], [7.296, 6.632, 18.415], [1.832, 5.659, 18.8], [5.593, 9.461, 17.536], [0.348, 2.704, 22.132], [2.098, 6.652, 22.505], [3.852, 4.176, 20.74], [2.098, 1.405, 22.506], [0.346, 1.457, 20.549], [8.443, 8.185, 17.859], [7.205, 1.838, 18.355], [7.345, 7.951, 22.14], [1.958, 10.411, 15.414], [9.988, 3.54, 15.161], [2.098, 10.539, 21.034], [4.986, 6.518, 15.312], [2.116, 4.447, 17.127], [6.034, 1.139, 14.886], [9.112, 2.735, 18.555], [1.85, 2.807, 18.425], [2.486, 6.427, 13.835], [3.856, 1.457, 20.551], [2.098, 9.094, 22.561], [3.744, 1.659, 18.386], [6.457, 6.033, 16.648], [7.346, 1.457, 20.552], [0.35, 4.177, 20.738], [5.595, 9.098, 22.568], [2.102, 5.291, 21.027], [9.098, 6.654, 22.507], [5.601, 3.851, 22.554], [4.146, 10.764, 14.726], [3.753, 3.153, 16.994], [1.029, 8.772, 13.693], [0.567, 2.03, 13.858], [8.907, 5.429, 18.867], [4.338, 7.548, 19.149], [9.388, 1.82, 13.152], [9.119, 2.909, 12.156], [9.479, 4.22, 18.132], [7.451, 0.627, 15.445], [1.225, 5.781, 13.198], [0.157, 4.892, 13.836], [1.634, 7.663, 16.017], [0.834, 6.807, 19.051], [0.394, 6.724, 12.229], [9.009, 5.837, 13.156], [6.278, 8.381, 15.907]]}, "run_times": ["melt and quench of 2 cells with the learned potential PET-MAD, 64 runs (161 atoms): 1,920 to 4,810 s each on 4 vCPUs (AMD EPYC, Intel Xeon).", "r²SCAN relaxation, 128 runs (161 atoms): 111 to 1,269 s each on 16 vCPUs (AMD EPYC, Intel Xeon).", "HSE06 single point, 4 runs (161 atoms): 605 to 812 s each on 16 vCPUs (AMD EPYC, Intel Xeon)."]}